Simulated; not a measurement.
{"formula": "MnCuAuGa", "space_group": "F-43m", "property": "magnetic moments under pressure", "method": {"name": "r²SCAN, from cells of slightly less and more volume with the shape and atoms relaxed, at 0 K", "program": "dft", "known_error": "In our tests of r²SCAN on three strongly magnetic metals, the net moment's fall with pressure was within 12% of the measured one in two of them, but three times too small in YFe₂, and in 29 crystals whose d ln m/d ln V was 1 or more, another meta-GGA found no magnetic order in half, and typically differed by a factor of two in the rest."}, "notes": ["The values leave out spin–orbit coupling.", "The remaining notes are on the crystal's structure and ground state.", "r²SCAN can give a metal moments that are too large, or that the real one lacks, and can choose the wrong order."], "caution": "Some of these results are doubtful; see the notes after them.", "structure": {"cell": {"a": 6.184}, "sites": [["Mn", "4a", 0, 0, 0], ["Cu", "4c", 0.25, 0.25, 0.25], ["Au", "4d", 0.75, 0.75, 0.75], ["Ga", "4b", 0.5, 0.5, 0.5]], "relaxed_in": "r²SCAN", "starting_structure": "a calculated one from the Open Quantum Materials Database"}, "values": {"log_moment_slope_with_log_volume": 0.4, "hydrostatic_bulk_modulus_GPa": 125}, "ground_state": {"method": "r²SCAN", "program": "dft", "energy_above_hull_meV_per_atom": 77, "magnetic_order": "ferromagnetic"}, "notes_on_the_results": {"notes": ["With 2% less and more volume (steps of 0.02 in ln V), and the shape and atoms relaxed, in the same magnetic order, the pressure changes by +2.62 and −2.37 GPa, which is a bulk modulus of 125 GPa.", "The integral of the spin density's size, which is 1.14 μB per atom, changes by −0.83% when squeezed and by +0.78% when stretched, so d ln m/d ln V is 0.40. The net moment changes by −0.032 and +0.029 μB per formula unit.", "In this method a strain lowers the structure's energy, so it is mechanically unstable, and these results are for it with its symmetry kept."]}, "run_times": {"this_property": ["r²SCAN relaxation in a fixed cell, 3 runs (4 atoms, 15×15×15 k-mesh, spin-polarised, 1 step): 5 to 7 s each on 16 vCPUs (AMD EPYC), summing to 19 s."]}}